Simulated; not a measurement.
{"formula": "YOs2", "space_group": "P6_3/mmc", "property": "relaxed structure and ground state", "method": {"name": "SCAN", "program": "VASP 6.6.1", "in_general": "The crystal is relaxed with density functional theory in VASP, a plane-wave PAW code, using SCAN, a meta-GGA functional, with spin. DFT starts from a learned potential's guess (PET-MAD or PET-OMat) where that lies near the starting structure, and from the starting structure too where the guess goes far. A few collinear magnetic orders are tried wherever a moment survives, and the relaxation keeps the starting symmetry unless such an order lowers it. All this is at 0 K, for perfectly ordered crystals, without zero-point energy, spin–orbit coupling, a Hubbard U or long-range dispersion forces. VASP gives the energies, forces and stresses, and our own optimiser moves the atoms and the cell, with the stress corrected for the finite cutoff."}, "structure": {"cell": {"a": 5.239, "c": 8.832}, "sites": [["Y", "4f", "1/3", "2/3", 0.0659], ["Os", "2a", 0, 0, 0], ["Os", "6h", 0.8285, 0.657, 0.25]], "relaxed_in": "SCAN", "starting_structure": "a calculated one from the Materials Project", "before_relaxation": {"space_group": "P6_3/mmc", "cell": {"a": 5.278, "c": 8.931}, "sites": [["Y", "4f", "1/3", "2/3", 0.0657], ["Os", "2a", 0, 0, 0], ["Os", "6h", 0.8288, 0.6576, 0.25]]}}, "values": {"volume_Å3_per_atom": 17.49, "density_g_per_cm3": 14.85, "formation_energy_eV_per_atom": -0.409, "band_gap_eV": 0.0, "magnetic_order": "none"}, "notes_on_the_results": {"notes": ["Relaxed YOs₂: space group P6_3/mmc, 12 atoms in the primitive cell, 17.49 Å³ per atom, 14.85 g/cm³", "Neighbours: Y has 12 Os (9 at 3.08 and 3 at 3.15 Å) and 4 Y (3 at 3.24 and 1 at 3.25 Å). Os1 has 6 Os at 2.70 Å and 6 Y at 3.08 Å [icosahedron]. Os2 has 6 Os (2 at 2.54 and 4 at 2.70 Å) and 6 Y (4 at 3.08 and 2 at 3.15 Å) [icosahedron].", "Formation energy: −0.409 eV per atom, from hcp Y (space group P6_3/mmc, ferromagnetic in SCAN, unlike the real metal) and hcp Os (space group P6_3/mmc).", "Magnetism: no moments. No lower state came from starting with parallel or opposed spins.", "Band gap (SCAN): none, so it is a metal. The density of states at the Fermi level, averaged over about 0.1 eV, is 1.04 per eV per atom."]}, "run_times": {"this_calculation": ["VASP, SCAN single point, 8 runs (12 atoms, light settings): from 5.2 min (32 k-points, spin-polarised) to 36 min (144 k-points, spin-polarised) on 4 vCPUs, summing to 1.9 h.", "VASP, SCAN single point, 2 runs (12 atoms): 3.2 min (320 k-points) and 5.1 min (144 k-points, spin-polarised, light settings) on 16 vCPUs (AMD EPYC).", "The learned potential PET-OMat, finite-difference Hessian to precondition DFT's relaxation, 2 runs (12 atoms): 8 to 10 s each on 4 vCPUs.", "VASP, SCAN relaxation, 2 runs (12 atoms, 4 steps): 11 min (144 k-points) and 13 min (320 k-points) on 16 vCPUs (AMD EPYC).", "VASP, SCAN single point with band energies (12 atoms, 320 k-points, bands at 64 k-points): 7.9 min on 16 vCPUs (AMD EPYC).", "Together these used 18 vCPU-hours."]}}